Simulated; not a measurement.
{"formula": "Tl2CaCdF6", "space_group": "P4/mmm", "property": "refractive index and optical absorption", "method": {"name": "r²SCAN by independent particles, moved to HSE06's gap, without excitons, local fields, phonons or spin–orbit coupling", "program": "dft", "known_error": "In our tests on 54 crystals with direct gaps over 1.2 eV, it missed the refractive index measured below the gap by 3% on average, while Abbe numbers were about a quarter too high, and absorption near the edge was often only half the measured."}, "notes": ["If p, d or f levels of Tl form a band edge, spin–orbit coupling mixes them, which can shrink the spread between polarisations.", "The onsets share the error of HSE06's gap. In our tests on ten halides of Tl or Pb, HSE06 without spin–orbit coupling missed the measured gap by 0.3 eV on average, either way.", "In our tests on five halides of Tl or Pb, HSE06's gap with the coupling was 0.4 to 1.0 eV narrower than the measured one.", "The remaining notes are on the crystal's structure and ground state.", "Without spin–orbit coupling, the gap in r²SCAN of a halide of Tl or Pb is typically about 10% too narrow.", "With spin–orbit coupling a gap in r²SCAN is usually too narrow, so it needn't be nearer the real one than the gap without."], "caution": "Some of these results are doubtful; see the notes after them.", "values": {"refractive_index_at_long_wavelengths": 1.72, "electronic_permittivity": 2.95, "refractive_index_at_589_nm": 1.75, "birefringence_at_long_wavelengths": 0.002, "birefringence_at_589_nm": 0.002, "abbe_number": 36, "onset_of_direct_absorption_at_1_per_μm_eV": 5.5, "onset_above_band_gap_eV": 0.03, "onset_of_direct_absorption_at_10_per_μm_eV": 5.74, "direct_absorption_at_589_nm_per_μm": 0, "efficiency_of_an_ideal_solar_cell_0.5_μm_thick_by_direct_absorption_percent": 0.0}, "structure": {"cell": {"a": 4.43, "c": 8.839}, "sites": [["Tl", "2g", 0, 0, 0.2555], ["Ca", "1c", 0.5, 0.5, 0], ["Cd", "1d", 0.5, 0.5, 0.5], ["F", "2e", 0, 0.5, 0.5], ["F", "2f", 0, 0.5, 0], ["F", "2h", 0.5, 0.5, 0.2519]], "relaxed_in": "r²SCAN", "starting_structure": "a calculated one from the Alexandria database"}, "ground_state": {"method": "r²SCAN", "program": "dft", "energy_above_hull_meV_per_atom": 25, "magnetic_order": "none"}, "notes_on_the_results": {"notes": ["Every transition is moved up by 0.84 eV, which makes the least direct gap 5.48 eV, as in HSE06. That is also its band gap, to within 0.02 eV.", "The transition across r²SCAN's least direct gap, at Γ, is allowed: its Kane energy 2|p|²/m is 3.27 eV, as a mean over polarisations (0.00 across c and 9.8 along c).", "Some polarisation reaches 1 per μm at 5.48 eV, and at 5.63 eV all of them do, a spread of 0.15 eV. By axis, it is first reached at 5.63 eV across c and 5.48 eV along c.", "Up to 12 eV, the mean ε₂, smoothed by 0.1 eV, has peaks of 3.7 at 7.4 eV, 5.5 at 8.8 eV and 2.2 at 10.1 eV.", "Spin–orbit coupling, which is left out, narrows the least direct gap by 0.17 eV, and may move the onsets by as much."]}, "run_times": {"this_property": ["HSE06 single point with band energies (10 atoms, 75 k-points, bands at 7 k-points): 13 s on 16 vCPUs (Intel Xeon).", "r²SCAN single point with independent-particle optics (10 atoms, 100 k-points, 50-point k-mesh for the optics, 90 bands, k·p interpolation between the k-points): 45 s on 4 vCPUs (Intel Xeon).", "r²SCAN single point with independent-particle optics (10 atoms, 100 k-points, 1 k-point for the optics, 27 empty bands): 13 s on 4 vCPUs (Intel Xeon).", "Together these used 7.3 vCPU-minutes."]}}